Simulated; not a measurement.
{"formula": "Rb6MgS4", "space_group": "P6_3mc", "property": "refractive index and optical absorption", "method": {"name": "r²SCAN+rVV10 by independent particles, moved to HSE06's gap, without excitons, local fields, phonons or spin–orbit coupling", "program": "dft", "known_error": "In our tests on 54 crystals with direct gaps over 1.2 eV, it missed the refractive index measured below the gap by 3% on average, while Abbe numbers were about a quarter too high, and absorption near the edge was often only half the measured."}, "notes": ["The onsets share the error of HSE06's gap. In our tests on 150 semiconductors to which it gave 1 to 4 eV, HSE06 missed the measured gap by 0.3 eV on average, and was up to about 1 eV too narrow in ionic ones.", "The remaining notes are on the crystal's structure and ground state.", "The gap in r²SCAN+rVV10 is typically 20 to 30% too narrow, by our tests."], "structure": {"cell": {"a": 10.242, "c": 7.921}, "sites": [["Rb", "6c", 0.1465, 0.8535, 0], ["Rb", "6c", 0.4709, 0.5291, 0.3157], ["Mg", "2b", "1/3", "2/3", 0.7029], ["S", "2b", "1/3", "2/3", 0.0181], ["S", "6c", 0.1989, 0.8011, 0.6056]], "relaxed_in": "r²SCAN+rVV10", "starting_structure": "a calculated one from the Alexandria database"}, "values": {"refractive_index_at_long_wavelengths": 1.83, "electronic_permittivity": 3.36, "refractive_index_at_589_nm": 1.9, "birefringence_at_long_wavelengths": 0.002, "birefringence_at_589_nm": 0.003, "abbe_number": 15, "onset_of_direct_absorption_at_1_per_μm_eV": 3.17, "onset_above_band_gap_eV": 0.24, "onset_of_direct_absorption_at_10_per_μm_eV": 4.04, "direct_absorption_at_589_nm_per_μm": 0, "efficiency_of_an_ideal_solar_cell_0.5_μm_thick_by_direct_absorption_percent": 2.8}, "ground_state": {"method": "r²SCAN+rVV10", "program": "dft", "energy_above_hull_meV_per_atom": 0, "magnetic_order": "none"}, "notes_on_the_results": {"notes": ["Every transition is moved up by 0.70 eV, which makes the least direct gap 2.94 eV, as in HSE06. That is also its band gap.", "The transition across r²SCAN+rVV10's least direct gap, at Γ, is forbidden or nearly so: its Kane energy 2|p|²/m is under 0.01 eV. The first transition at that point whose mean Kane energy is 1 eV or more lies 0.29 eV higher.", "Some polarisation reaches 1 per μm at 3.13 eV, and at 3.24 eV all of them do, a spread of 0.11 eV. By axis, it is first reached at 3.24 eV across c and 3.13 eV along c.", "Up to 10 eV, the mean ε₂, smoothed by 0.1 eV, has peaks of 0.98 at 3.8 eV, 4.7 at 6.9 eV, 4.7 at 7.4 eV and 2.3 at 9.3 eV.", "Sunlight (AM1.5G) offers 2.2 mA/cm² above the band gap of 2.94 eV, of which a film 500 nm thick on a mirror, with no reflection at its front, absorbs 1.2. With only the radiative loss of a perfect absorber with that gap, a film's efficiency would be 2.8%."]}, "run_times": {"this_property": ["HSE06 single point with band energies (22 atoms, 3×3×3 k-mesh, bands at 4 k-points): 66 s on 32 vCPUs (AMD EPYC).", "r²SCAN+rVV10 single point with independent-particle optics (22 atoms, 36 k-points, 212 bands, k·p interpolation between the k-points): 3.3 min on 4 vCPUs (Intel Xeon).", "r²SCAN+rVV10 single point with independent-particle optics (22 atoms, 36 k-points, 1 k-point for the optics, 43 empty bands): 75 s on 4 vCPUs (AMD EPYC).", "Together these used 53 vCPU-minutes."]}}